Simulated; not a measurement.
{"material": "ScZn on Si(110)", "family": "metallic compounds on silicon and germanium", "design": {"semiconductor": "Si", "face": "(110)", "contact": "ScZn"}, "name": "ScZn on Si(110)", "semiconductor": "Si", "semiconductor_face": "(110)", "contact": "ScZn", "contact_structure": "relaxed from COD 1527719", "contact_space_group": "Pm-3m", "spin": "none, so any magnetic order is left out", "terminating_element": null, "segregated_element": null, "method": "Periodic cells of alternating semiconductor and contact, each with two interfaces and its own orientation of the contact, which takes the strain. The learned potential PET-MAD chose each cell's endings and arrangement. Our DFT code then relaxed all but the semiconductor's middle in r²SCAN (PAW, 480 eV). A barrier joins r²SCAN's Fermi level to the bulk's HSE06 band edges through the electrostatic potential in that middle, with spin–orbit coupling in the valence edge. It and the interface energy are means of the cell's two interfaces. The interface energy is against the bulk semiconductor and the strained contact, whose strain energy is the learned potential's, at the chemical potentials given, which are in the middle of any range that is left free, and against the pure element for any added atoms. That with no reservoir has each cell at the potentials that favour it least, of those that the two crystals allow. A relaxation has settled once its forces are under 0.12 eV/Å and the next step promises under 0.03 eV, or once they are under 0.35 eV/Å and two steps have gained under 0.03 eV.", "check_against_measurements": {"summary": "This method failed its comparison with measurements on such contacts. Against published barriers of 12 compound contacts on Si and Ge, half of them sputtered nitrides and most with one reading, it was 0.30 eV off (root mean square). The difference between two contacts was 0.36 eV off, which is worse than the 0.26 eV of predicting none, and had the right sign in only 7 of 18 pairs that differ by 0.2 eV or more. Three of the nitrides, including the worst miss, had an amorphous layer at the interface, which the calculation lacks, but it fails without them too. SiGe and interface energies are unchecked. So these values are this method's, and aren't known to be a real contact's.", "properties": {}}, "notes": ["every interface is clean and at 0 K; the search lets the outer 3 to 4 Å of each crystal mix, which for a reactive metal can take up most or all of the contact, as that may be only 11 Å thick", "the search is short and can miss the lowest arrangement, and the barriers have no image lowering or band bending", "the k-mesh is shifted to leave out the zone's centre, so states at a band's very edge aren't sampled; a negative barrier means that the Fermi level lies in the band, and its size is rough", "VASP supplied the band edges' small steps from the k-mesh to the true extrema, and the spin–orbit shift"], "caution": "Some of these results are doubtful; see the notes after them.", "electron_barrier_eV": 0.17, "hole_barrier_eV": 0.95, "hse06_band_gap_eV": 1.12, "interface_energy_J_per_m2": -0.1, "interface_energy_with_no_reservoir_J_per_m2": 0.23, "values_are": "means over the cells", "cells_without_a_result": 0, "barrier_standard_error_eV": 0.08, "barrier_standard_error_is": "from the 0.14 eV by which such a contact's cells usually scatter", "chemical_potentials_against_the_elements_eV": {"Si": 0.0, "Sc": -0.43, "Zn": -0.43}, "cells": [{"contact_face": "(100)", "contact_strains_percent": [0.0, -5.7], "area_angstrom2": 62.8, "formula": "Sc34Si77Zn24", "electron_barrier_eV": 0.12, "hole_barrier_eV": 1.0, "interface_energy_J_per_m2": -0.07, "rough_electron_barriers_at_the_semiconductors_upper_and_lower_faces_from_the_field_in_its_middle_eV": [0.26, -0.03], "depth_of_the_deepest_atom_whose_bonding_differs_from_the_bulks_angstrom": 4.0, "k_mesh": [4, 4, 1], "largest_force_eV_per_angstrom": 0.044, "relaxation_settled": true, "thickest_mixed_layer_angstrom": 4.9, "contact_atoms": 58, "contact_atoms_over_3.6_angstrom_from_the_semiconductors": 31, "structure_from_the_learned_potential": {"lattice_angstrom": [[3.846, 5.44, 0.0], [-7.693, 5.44, 0.0], [-0.965, 2.332, 40.922]], "species": ["Zn", "Zn", "Zn", "Zn", "Zn", "Zn", "Sc", "Sc", "Sc", "Sc", "Sc", "Sc", "Si", "Si", "Si", "Si", "Si", "Si", "Sc", "Sc", "Si", "Si", "Si", "Si", "Si", "Si", "Si", "Si", "Si", "Si", "Si", "Si", "Si", "Si", "Si", "Si", "Si", "Si", "Si", "Si", "Si", "Si", "Si", "Si", "Si", "Si", "Si", "Si", "Si", "Si", "Si", "Si", "Si", "Si", "Si", "Si", "Si", "Si", "Si", "Si", "Si", "Si", "Si", "Si", "Si", "Si", "Si", "Si", "Si", "Si", "Si", "Si", "Si", "Si", "Si", "Si", "Si", "Si", "Si", "Si", "Si", "Si", "Si", "Si", "Sc", "Si", "Sc", "Sc", "Si", "Si", "Si", "Si", "Si", "Sc", "Sc", "Sc", "Sc", "Sc", "Zn", "Zn", "Zn", "Zn", "Si", "Zn", "Zn", "Sc", "Sc", "Sc", "Sc", "Sc", "Sc", "Zn", "Zn", "Zn", "Zn", "Zn", "Zn", "Sc", "Sc", "Sc", "Sc", "Sc", "Sc", "Zn", "Zn", "Zn", "Zn", "Zn", "Zn", "Sc", "Sc", "Sc", "Sc", "Sc", "Sc"], "cartesian_positions_angstrom": [[-5.799, 8.151, -15.503], [-3.948, 10.544, -15.444], [-0.6, 4.547, -15.325], [-2.889, 6.146, -15.259], [1.027, 6.932, -15.258], [-1.292, 8.58, -15.146], [-5.489, 5.806, -13.987], [-0.256, 2.01, -13.741], [-3.703, 8.251, -13.611], [-2.78, 3.792, -13.528], [1.635, 4.796, -13.503], [-1.061, 6.53, -12.703], [-1.518, 9.247, -12.276], [-3.616, 10.641, -12.123], [-2.228, 1.625, -11.942], [-3.631, 5.734, -11.928], [-5.982, 7.837, -11.877], [-0.36, 3.921, -11.722], [-3.489, 8.315, -10.583], [-3.777, 3.077, -10.257], [-7.6, 5.512, -9.668], [1.863, 6.54, -9.612], [-0.018, 5.094, -9.636], [-1.772, 6.615, -9.535], [-5.84, 7.02, -9.566], [-3.918, 5.67, -9.524], [-1.972, 2.64, -7.74], [-3.785, 9.533, -7.747], [-1.844, 8.159, -7.723], [-3.825, 4.144, -7.651], [1.933, 2.806, -7.617], [-0.059, 3.993, -7.608], [-1.902, 6.821, -5.769], [-5.752, 6.809, -5.764], [-1.953, 1.329, -5.781], [-3.823, 5.48, -5.738], [0.022, 0.01, -5.795], [-0.031, 5.426, -5.759], [-3.846, 4.08, -3.846], [-3.846, 9.519, -3.846], [0.0, 4.08, -3.846], [-1.923, 8.159, -3.846], [1.923, 2.72, -3.846], [-1.923, 2.72, -3.846], [-1.923, 6.8, -1.923], [-5.77, 6.8, -1.923], [-1.923, 1.36, -1.923], [-3.846, 5.44, -1.923], [0.0, 0.0, -1.923], [0.0, 5.44, -1.923], [-3.846, 4.08, 0.0], [-3.846, 9.519, 0.0], [0.0, 4.08, 0.0], [-1.923, 8.159, 0.0], [1.923, 2.72, 0.0], [-1.923, 2.72, 0.0], [-1.923, 6.8, 1.923], [-5.77, 6.8, 1.923], [-1.923, 1.36, 1.923], [-3.846, 5.44, 1.923], [0.0, 0.0, 1.923], [0.0, 5.44, 1.923], [-3.846, 4.08, 3.846], [-3.846, 9.519, 3.846], [0.0, 4.08, 3.846], [-1.923, 8.159, 3.846], [1.923, 2.72, 3.846], [-1.923, 2.72, 3.846], [-1.925, 6.826, 5.779], [-5.792, 6.796, 5.791], [-1.896, 1.305, 5.724], [-3.849, 5.482, 5.734], [0.009, -0.09, 5.865], [-0.018, 5.47, 5.732], [-3.844, 4.066, 7.598], [-1.909, 2.71, 7.58], [-0.006, 4.122, 7.621], [-1.891, 8.14, 7.734], [1.752, 2.589, 7.796], [-3.798, 9.529, 7.969], [-3.799, 5.843, 9.123], [-7.126, 6.263, 9.062], [-1.672, 1.358, 9.516], [0.237, 5.496, 9.551], [-1.996, 3.969, 9.959], [-1.786, 6.894, 9.793], [-5.699, 4.194, 10.242], [-5.036, 7.791, 10.41], [0.313, 3.925, 11.295], [0.503, 1.098, 11.528], [-3.48, 5.474, 11.499], [-3.972, 9.755, 12.103], [-3.826, 3.204, 12.176], [1.678, 6.332, 12.298], [-2.494, 7.616, 12.753], [-5.344, 5.322, 13.314], [-1.525, 4.339, 13.323], [1.405, 2.972, 13.418], [-4.186, 9.968, 14.528], [-3.823, 3.165, 14.706], [0.985, 5.28, 15.059], [-0.98, 1.928, 14.972], [-4.252, 7.43, 14.899], [-1.515, 6.521, 15.214], [-6.304, 5.944, 15.674], [1.589, 2.848, 16.819], [-3.796, 5.703, 16.835], [-1.146, 4.201, 16.744], [3.073, 5.542, 17.167], [-2.352, 8.762, 16.61], [0.517, 7.228, 17.052], [0.831, 4.848, 18.71], [-4.14, 8.449, 18.727], [-1.704, 6.575, 18.579], [-0.964, 2.267, 18.749], [-6.069, 5.768, 18.522], [-3.464, 3.909, 18.785], [1.256, 2.574, 20.326], [-3.894, 6.226, 20.375], [-1.306, 4.438, 20.448], [3.194, 5.284, 20.428], [-1.903, 8.924, 20.299], [0.634, 7.081, 20.437], [0.932, 4.792, 22.181], [-4.206, 8.429, 22.091], [-1.692, 6.637, 22.133], [-0.921, 2.152, 22.153], [-6.091, 5.804, 22.099], [-3.527, 4.012, 22.091], [1.311, 2.548, 23.878], [-3.885, 6.192, 23.985], [-1.361, 4.402, 23.941], [3.233, 5.251, 23.871], [-1.936, 8.953, 23.707], [0.594, 7.167, 23.763]]}, "structure_relaxed_in_r2scan": {"lattice_angstrom": [[3.846, 5.44, 0.0], [-7.693, 5.44, 0.0], [-0.972, 2.33, 40.953]], "species": ["Zn", "Zn", "Zn", "Zn", "Zn", "Zn", "Sc", "Sc", "Sc", "Sc", "Sc", "Sc", "Si", "Si", "Si", "Si", "Si", "Si", "Sc", "Sc", "Si", "Si", "Si", "Si", "Si", "Si", "Si", "Si", "Si", "Si", "Si", "Si", "Si", "Si", "Si", "Si", "Si", "Si", "Si", "Si", "Si", "Si", "Si", "Si", "Si", "Si", "Si", "Si", "Si", "Si", "Si", "Si", "Si", "Si", "Si", "Si", "Si", "Si", "Si", "Si", "Si", "Si", "Si", "Si", "Si", "Si", "Si", "Si", "Si", "Si", "Si", "Si", "Si", "Si", "Si", "Si", "Si", "Si", "Si", "Si", "Si", "Si", "Si", "Si", "Sc", "Si", "Sc", "Sc", "Si", "Si", "Si", "Si", "Si", "Sc", "Sc", "Sc", "Sc", "Sc", "Zn", "Zn", "Zn", "Zn", "Si", "Zn", "Zn", "Sc", "Sc", "Sc", "Sc", "Sc", "Sc", "Zn", "Zn", "Zn", "Zn", "Zn", "Zn", "Sc", "Sc", "Sc", "Sc", "Sc", "Sc", "Zn", "Zn", "Zn", "Zn", "Zn", "Zn", "Sc", "Sc", "Sc", "Sc", "Sc", "Sc"], "cartesian_positions_angstrom": [[-5.808, 8.165, -15.505], [-3.955, 10.576, -15.44], [-0.596, 4.471, -15.386], [-2.979, 6.118, -15.314], [1.134, 6.956, -15.295], [-1.297, 8.696, -15.173], [-5.493, 5.859, -13.934], [-0.267, 2.021, -13.685], [-3.692, 8.25, -13.596], [-2.777, 3.817, -13.525], [1.641, 4.791, -13.489], [-1.019, 6.556, -12.982], [-1.513, 9.247, -12.271], [-3.603, 10.612, -12.151], [-2.298, 1.595, -11.996], [-3.537, 5.744, -11.942], [-5.991, 7.86, -11.87], [-0.354, 3.98, -11.745], [-3.501, 8.28, -10.604], [-3.802, 3.012, -10.229], [-7.599, 5.49, -9.685], [1.877, 6.549, -9.654], [-0.014, 5.103, -9.661], [-1.804, 6.591, -9.502], [-5.868, 7.014, -9.574], [-3.941, 5.637, -9.562], [-1.964, 2.639, -7.746], [-3.795, 9.527, -7.739], [-1.863, 8.143, -7.701], [-3.838, 4.126, -7.65], [1.924, 2.797, -7.621], [-0.057, 4.005, -7.626], [-1.904, 6.821, -5.76], [-5.757, 6.805, -5.766], [-1.956, 1.338, -5.787], [-3.826, 5.47, -5.745], [0.013, 0.008, -5.795], [-0.031, 5.422, -5.763], [-3.846, 4.08, -3.846], [-3.846, 9.519, -3.846], [0.0, 4.08, -3.846], [-1.923, 8.159, -3.846], [1.923, 2.72, -3.846], [-1.923, 2.72, -3.846], [-1.923, 6.8, -1.923], [-5.77, 6.8, -1.923], [-1.923, 1.36, -1.923], [-3.846, 5.44, -1.923], [0.0, 0.0, -1.923], [0.0, 5.44, -1.923], [-3.846, 4.08, 0.0], [-3.846, 9.519, 0.0], [0.0, 4.08, 0.0], [-1.923, 8.159, 0.0], [1.923, 2.72, 0.0], [-1.923, 2.72, 0.0], [-1.923, 6.8, 1.923], [-5.77, 6.8, 1.923], [-1.923, 1.36, 1.923], [-3.846, 5.44, 1.923], [0.0, 0.0, 1.923], [0.0, 5.44, 1.923], [-3.846, 4.08, 3.846], [-3.846, 9.519, 3.846], [0.0, 4.08, 3.846], [-1.923, 8.159, 3.846], [1.923, 2.72, 3.846], [-1.923, 2.72, 3.846], [-1.925, 6.83, 5.791], [-5.795, 6.796, 5.79], [-1.888, 1.304, 5.723], [-3.851, 5.473, 5.738], [0.019, -0.096, 5.864], [-0.014, 5.472, 5.732], [-3.834, 4.061, 7.6], [-1.894, 2.705, 7.574], [0.023, 4.106, 7.609], [-1.898, 8.143, 7.752], [1.79, 2.588, 7.795], [-3.792, 9.556, 7.96], [-3.801, 5.895, 9.052], [-7.12, 6.266, 9.039], [-1.666, 1.387, 9.54], [0.251, 5.525, 9.5], [-1.975, 4.006, 9.911], [-1.79, 6.891, 9.834], [-5.671, 4.193, 10.217], [-5.044, 7.799, 10.405], [0.313, 4.04, 11.298], [0.54, 1.0, 11.485], [-3.464, 5.502, 11.43], [-3.959, 9.715, 12.098], [-3.781, 3.258, 12.183], [1.737, 6.398, 12.34], [-2.418, 7.605, 12.699], [-5.325, 5.31, 13.254], [-1.523, 4.384, 13.342], [1.41, 2.948, 13.339], [-4.222, 9.962, 14.526], [-3.847, 3.258, 14.74], [0.955, 5.247, 15.031], [-0.921, 1.961, 14.956], [-4.186, 7.421, 14.839], [-1.523, 6.543, 15.184], [-6.288, 5.957, 15.62], [1.609, 2.9, 16.718], [-3.82, 5.737, 16.827], [-1.193, 4.188, 16.714], [3.087, 5.585, 17.146], [-2.341, 8.786, 16.603], [0.499, 7.208, 17.012], [0.794, 4.816, 18.7], [-4.182, 8.409, 18.685], [-1.695, 6.549, 18.614], [-0.96, 2.31, 18.764], [-6.066, 5.875, 18.504], [-3.423, 3.922, 18.779], [1.252, 2.584, 20.379], [-3.901, 6.239, 20.385], [-1.306, 4.461, 20.51], [3.196, 5.284, 20.376], [-1.907, 8.936, 20.239], [0.632, 7.065, 20.428], [0.967, 4.807, 22.171], [-4.148, 8.466, 22.103], [-1.701, 6.722, 22.13], [-0.934, 2.124, 22.132], [-6.109, 5.742, 22.11], [-3.592, 3.983, 22.064], [1.298, 2.54, 23.884], [-3.88, 6.183, 23.925], [-1.34, 4.396, 23.897], [3.212, 5.272, 23.877], [-1.933, 8.973, 23.818], [0.602, 7.175, 23.741]]}}, {"contact_face": "(110)", "contact_strains_percent": [-5.7, -5.7], "area_angstrom2": 41.8, "formula": "Sc19Si50Zn16", "electron_barrier_eV": 0.16, "hole_barrier_eV": 0.95, "interface_energy_J_per_m2": -0.57, "rough_electron_barriers_at_the_semiconductors_upper_and_lower_faces_from_the_field_in_its_middle_eV": [0.27, 0.06], "k_mesh": [6, 4, 1], "largest_force_eV_per_angstrom": 0.055, "relaxation_settled": true, "thickest_mixed_layer_angstrom": 3.8, "contact_atoms": 35, "contact_atoms_over_3.6_angstrom_from_the_semiconductors": 12, "structure_from_the_learned_potential": {"lattice_angstrom": [[0.0, 5.44, 0.0], [-7.693, 0.0, 0.0], [1.118, 2.861, 38.586]], "species": ["Sc", "Zn", "Sc", "Zn", "Zn", "Sc", "Zn", "Zn", "Si", "Zn", "Sc", "Si", "Sc", "Sc", "Si", "Si", "Sc", "Si", "Si", "Si", "Si", "Si", "Si", "Si", "Si", "Si", "Si", "Si", "Si", "Si", "Si", "Si", "Si", "Si", "Si", "Si", "Si", "Si", "Si", "Si", "Si", "Si", "Si", "Si", "Si", "Si", "Si", "Si", "Si", "Si", "Si", "Si", "Si", "Si", "Si", "Si", "Si", "Si", "Si", "Si", "Si", "Sc", "Sc", "Sc", "Sc", "Zn", "Si", "Zn", "Sc", "Sc", "Zn", "Zn", "Si", "Sc", "Sc", "Sc", "Zn", "Zn", "Zn", "Sc", "Sc", "Sc", "Zn", "Zn", "Zn"], "cartesian_positions_angstrom": [[-1.32, 4.369, -16.92], [-6.87, 2.701, -16.721], [-4.149, 2.868, -16.68], [-3.468, 5.577, -15.608], [-1.48, 1.645, -16.085], [-6.306, 0.088, -15.972], [-2.53, 3.359, -14.535], [-4.843, 4.226, -13.986], [-0.812, 0.046, -14.243], [-4.915, 1.656, -14.202], [-7.491, 2.757, -13.909], [-1.539, 4.106, -12.357], [-2.681, 1.47, -12.375], [-6.541, 5.404, -12.152], [-5.476, 2.609, -11.885], [-3.762, 4.258, -11.638], [-0.068, 2.89, -10.411], [0.018, 0.046, -9.606], [-3.857, 5.368, -9.587], [-5.679, 1.383, -9.614], [-1.989, 1.306, -9.624], [-5.759, 2.739, -7.685], [-1.924, 2.724, -7.728], [-7.676, 4.109, -7.682], [-3.84, 4.069, -7.658], [-5.774, 1.354, -5.774], [-1.915, 1.375, -5.784], [-3.839, 0.013, -5.766], [-0.006, 0.01, -5.754], [-3.846, 4.08, -3.846], [0.0, 4.08, -3.846], [-1.923, 2.72, -3.846], [-5.77, 2.72, -3.846], [-1.923, 1.36, -1.923], [-5.77, 1.36, -1.923], [0.0, 0.0, -1.923], [-3.846, 0.0, -1.923], [0.0, 4.08, 0.0], [-3.846, 4.08, 0.0], [-5.77, 2.72, 0.0], [-1.923, 2.72, 0.0], [-5.77, 1.36, 1.923], [-1.923, 1.36, 1.923], [-3.846, 0.0, 1.923], [0.0, 0.0, 1.923], [-3.846, 4.08, 3.846], [0.0, 4.08, 3.846], [-1.923, 2.72, 3.846], [-5.77, 2.72, 3.846], [-1.926, 1.352, 5.754], [-5.774, 1.346, 5.751], [-0.007, -0.009, 5.784], [-3.848, -0.005, 5.784], [-1.926, 2.717, 7.67], [-5.78, 2.708, 7.666], [-3.857, 4.073, 7.728], [-7.695, 4.087, 7.738], [-1.921, 1.247, 9.465], [-5.769, 1.282, 9.496], [-3.862, -0.122, 9.75], [-7.698, -0.103, 9.77], [-3.75, 2.72, 10.89], [-0.011, 2.786, 10.855], [-5.736, 0.107, 11.96], [-2.061, 0.068, 11.938], [-5.717, 2.791, 12.834], [-1.831, 2.951, 12.817], [-6.158, 1.032, 15.07], [-3.653, 1.931, 14.429], [0.175, 4.037, 14.437], [-2.363, 4.62, 14.766], [-0.182, 1.298, 13.415], [-4.76, 4.6, 14.372], [-1.071, 1.409, 16.171], [-5.947, 3.069, 16.912], [-3.898, 5.377, 16.906], [-1.131, 4.137, 17.247], [-6.61, 5.752, 17.448], [-3.248, 2.555, 17.522], [0.242, 4.639, 19.764], [-5.176, 1.634, 19.602], [-2.421, 3.181, 20.117], [-0.232, 2.053, 18.789], [-4.711, 4.382, 19.424], [-2.297, 5.939, 19.112]]}, "structure_relaxed_in_r2scan": {"lattice_angstrom": [[0.0, 5.44, 0.0], [-7.693, 0.0, 0.0], [1.137, 2.925, 38.517]], "species": ["Sc", "Zn", "Sc", "Zn", "Zn", "Sc", "Zn", "Zn", "Si", "Zn", "Sc", "Si", "Sc", "Sc", "Si", "Si", "Sc", "Si", "Si", "Si", "Si", "Si", "Si", "Si", "Si", "Si", "Si", "Si", "Si", "Si", "Si", "Si", "Si", "Si", "Si", "Si", "Si", "Si", "Si", "Si", "Si", "Si", "Si", "Si", "Si", "Si", "Si", "Si", "Si", "Si", "Si", "Si", "Si", "Si", "Si", "Si", "Si", "Si", "Si", "Si", "Si", "Sc", "Sc", "Sc", "Sc", "Zn", "Si", "Zn", "Sc", "Sc", "Zn", "Zn", "Si", "Sc", "Sc", "Sc", "Zn", "Zn", "Zn", "Sc", "Sc", "Sc", "Zn", "Zn", "Zn"], "cartesian_positions_angstrom": [[-1.342, 4.393, -16.931], [-6.918, 2.711, -16.726], [-4.166, 2.846, -16.624], [-3.518, 5.562, -15.667], [-1.514, 1.633, -16.018], [-6.319, 0.073, -16.0], [-2.483, 3.429, -14.53], [-4.804, 4.227, -13.979], [-0.75, 0.059, -14.216], [-4.932, 1.623, -14.179], [-7.467, 2.78, -13.918], [-1.503, 4.148, -12.354], [-2.665, 1.509, -12.442], [-6.467, 5.446, -12.155], [-5.515, 2.638, -11.895], [-3.734, 4.231, -11.657], [-0.065, 2.892, -10.43], [0.007, 0.06, -9.635], [-3.87, 5.347, -9.605], [-5.674, 1.394, -9.634], [-2.009, 1.307, -9.657], [-5.773, 2.734, -7.69], [-1.937, 2.713, -7.745], [-7.693, 4.124, -7.702], [-3.854, 4.066, -7.653], [-5.783, 1.356, -5.777], [-1.918, 1.38, -5.793], [-3.844, 0.017, -5.764], [-0.011, 0.002, -5.758], [-3.846, 4.08, -3.846], [0.0, 4.08, -3.846], [-1.923, 2.72, -3.846], [-5.77, 2.72, -3.846], [-1.923, 1.36, -1.923], [-5.77, 1.36, -1.923], [0.0, 0.0, -1.923], [-3.846, 0.0, -1.923], [0.0, 4.08, 0.0], [-3.846, 4.08, 0.0], [-5.77, 2.72, 0.0], [-1.923, 2.72, 0.0], [-5.77, 1.36, 1.923], [-1.923, 1.36, 1.923], [-3.846, 0.0, 1.923], [0.0, 0.0, 1.923], [-3.846, 4.08, 3.846], [0.0, 4.08, 3.846], [-1.923, 2.72, 3.846], [-5.77, 2.72, 3.846], [-1.93, 1.355, 5.758], [-5.777, 1.349, 5.753], [-0.008, -0.011, 5.787], [-3.852, -0.01, 5.792], [-1.927, 2.714, 7.678], [-5.781, 2.704, 7.671], [-3.858, 4.076, 7.743], [-7.698, 4.092, 7.744], [-1.906, 1.253, 9.486], [-5.76, 1.278, 9.508], [-3.851, -0.16, 9.8], [-7.684, -0.138, 9.798], [-3.766, 2.688, 10.952], [0.013, 2.768, 10.915], [-5.74, 0.102, 12.01], [-2.035, 0.079, 11.993], [-5.704, 2.784, 12.888], [-1.808, 2.962, 12.86], [-6.135, 1.042, 15.073], [-3.627, 1.895, 14.433], [0.179, 4.073, 14.431], [-2.379, 4.595, 14.789], [-0.153, 1.324, 13.414], [-4.773, 4.571, 14.414], [-1.082, 1.362, 16.169], [-5.935, 3.095, 16.894], [-3.881, 5.33, 16.956], [-1.117, 4.114, 17.217], [-6.599, 5.766, 17.431], [-3.242, 2.503, 17.433], [0.183, 4.696, 19.755], [-5.178, 1.666, 19.56], [-2.466, 3.23, 19.997], [-0.208, 2.122, 18.766], [-4.812, 4.405, 19.516], [-2.275, 5.984, 19.114]]}}, {"contact_face": "(110)", "contact_strains_percent": [0.0, 0.0], "area_angstrom2": 62.8, "formula": "Sc28Si78Zn24", "electron_barrier_eV": 0.24, "hole_barrier_eV": 0.88, "interface_energy_J_per_m2": 0.33, "k_mesh": [4, 4, 1], "largest_force_eV_per_angstrom": 0.035, "relaxation_settled": true, "thickest_mixed_layer_angstrom": 0.6, "contact_atoms": 52, "contact_atoms_over_3.6_angstrom_from_the_semiconductors": 32, "structure_from_the_learned_potential": {"lattice_angstrom": [[3.846, 5.44, 0.0], [-7.693, 5.44, 0.0], [4.937, 0.008, 39.929]], "species": ["Zn", "Zn", "Sc", "Sc", "Sc", "Sc", "Zn", "Zn", "Zn", "Zn", "Sc", "Sc", "Zn", "Zn", "Sc", "Sc", "Si", "Si", "Si", "Si", "Sc", "Si", "Si", "Sc", "Si", "Si", "Si", "Si", "Si", "Si", "Si", "Si", "Si", "Si", "Si", "Si", "Si", "Si", "Si", "Si", "Si", "Si", "Si", "Si", "Si", "Si", "Si", "Si", "Si", "Si", "Si", "Si", "Si", "Si", "Si", "Si", "Si", "Si", "Si", "Si", "Si", "Si", "Si", "Si", "Si", "Si", "Si", "Si", "Si", "Si", "Si", "Si", "Si", "Si", "Si", "Si", "Si", "Si", "Si", "Si", "Si", "Si", "Si", "Si", "Si", "Si", "Si", "Si", "Si", "Si", "Si", "Si", "Si", "Si", "Sc", "Si", "Sc", "Si", "Sc", "Sc", "Zn", "Sc", "Zn", "Zn", "Zn", "Sc", "Zn", "Zn", "Sc", "Sc", "Sc", "Sc", "Zn", "Zn", "Sc", "Zn", "Sc", "Zn", "Sc", "Zn", "Sc", "Zn", "Sc", "Zn", "Sc", "Zn", "Sc", "Zn", "Sc", "Zn"], "cartesian_positions_angstrom": [[-2.193, 1.977, -16.386], [-0.246, 4.75, -16.344], [-1.2, 7.51, -16.392], [-3.136, 4.73, -16.387], [2.638, 4.717, -16.336], [0.685, 1.97, -16.237], [-4.125, 7.397, -16.154], [-6.021, 4.75, -16.096], [-2.311, 6.017, -14.212], [1.721, 3.527, -14.088], [-1.174, 3.279, -14.029], [0.52, 6.203, -13.949], [-4.001, 3.664, -14.0], [-0.418, 0.388, -13.92], [-3.035, 8.596, -13.755], [-5.291, 6.187, -13.639], [0.628, 4.478, -11.926], [-1.194, 7.437, -11.92], [-2.702, 2.356, -11.839], [-5.143, 8.316, -11.703], [-2.186, 4.984, -11.701], [-3.484, 10.19, -11.653], [-4.956, 4.305, -11.636], [-0.076, 1.997, -11.495], [-1.872, 6.688, -9.666], [0.032, 5.241, -9.666], [1.791, 6.816, -9.632], [-3.976, 5.387, -9.621], [-5.638, 7.038, -9.606], [0.059, 0.187, -9.517], [-1.924, 8.124, -7.752], [-1.955, 2.705, -7.694], [-3.794, 9.576, -7.68], [-3.864, 4.064, -7.687], [-0.006, 4.025, -7.674], [1.974, 2.801, -7.626], [-1.933, 6.791, -5.786], [-5.735, 6.815, -5.758], [-1.935, 1.35, -5.768], [-3.851, 5.428, -5.767], [0.027, 0.038, -5.749], [-0.013, 5.433, -5.778], [-3.846, 4.08, -3.846], [-3.846, 9.519, -3.846], [0.0, 4.08, -3.846], [-1.923, 8.159, -3.846], [1.923, 2.72, -3.846], [-1.923, 2.72, -3.846], [-1.923, 6.8, -1.923], [-5.77, 6.8, -1.923], [-1.923, 1.36, -1.923], [-3.846, 5.44, -1.923], [0.0, 0.0, -1.923], [0.0, 5.44, -1.923], [-3.846, 4.08, 0.0], [-3.846, 9.519, 0.0], [0.0, 4.08, 0.0], [-1.923, 8.159, 0.0], [1.923, 2.72, 0.0], [-1.923, 2.72, 0.0], [-1.923, 6.8, 1.923], [-5.77, 6.8, 1.923], [-1.923, 1.36, 1.923], [-3.846, 5.44, 1.923], [0.0, 0.0, 1.923], [0.0, 5.44, 1.923], [-3.846, 4.08, 3.846], [-3.846, 9.519, 3.846], [0.0, 4.08, 3.846], [-1.923, 8.159, 3.846], [1.923, 2.72, 3.846], [-1.923, 2.72, 3.846], [-1.928, 6.798, 5.763], [-5.77, 6.809, 5.784], [-1.927, 1.345, 5.768], [-3.854, 5.458, 5.732], [0.004, -0.003, 5.792], [-0.008, 5.433, 5.775], [-3.88, 4.05, 7.594], [-0.002, 4.01, 7.664], [-1.942, 8.146, 7.691], [-5.733, 8.172, 7.723], [-1.962, 2.702, 7.692], [-3.828, 9.557, 7.761], [-3.855, 5.428, 9.455], [-1.904, 6.757, 9.582], [-0.013, 5.336, 9.578], [1.876, 6.801, 9.632], [-5.757, 6.872, 9.699], [-0.008, 0.075, 9.695], [-3.704, 4.21, 11.434], [-1.899, 2.693, 11.623], [-0.04, 4.136, 11.707], [1.891, 2.81, 11.725], [-3.528, 6.898, 11.787], [-3.985, 9.945, 11.806], [-0.345, 6.864, 11.886], [-1.895, 8.979, 12.386], [-0.214, 1.984, 13.781], [1.874, 4.583, 13.94], [-0.94, 4.901, 14.079], [-3.848, 4.64, 14.152], [-5.076, 7.239, 14.172], [-6.742, 4.867, 14.22], [0.892, 7.307, 14.338], [-2.106, 7.438, 14.55], [0.85, 3.299, 16.29], [2.768, 6.122, 16.305], [-1.972, 3.411, 16.488], [-5.891, 6.069, 16.531], [-0.084, 6.054, 16.549], [-3.992, 8.819, 16.554], [-0.98, 8.876, 16.68], [-3.073, 5.99, 16.729], [-0.121, 2.002, 18.801], [-1.09, 4.71, 18.937], [-3.963, 4.703, 19.031], [-4.92, 7.429, 18.893], [1.798, 4.718, 18.786], [0.864, 7.456, 18.915], [-2.031, 7.435, 18.89], [-3.002, 10.157, 18.9], [-5.912, 6.084, 21.234], [0.843, 3.374, 21.156], [-2.047, 3.364, 21.334], [-2.997, 6.132, 21.294], [-3.98, 8.811, 21.241], [2.751, 6.094, 21.172], [-0.134, 6.076, 21.305], [-1.125, 8.759, 21.308]]}, "structure_relaxed_in_r2scan": {"lattice_angstrom": [[3.846, 5.44, 0.0], [-7.693, 5.44, 0.0], [4.947, 0.089, 39.897]], "species": ["Zn", "Zn", "Sc", "Sc", "Sc", "Sc", "Zn", "Zn", "Zn", "Zn", "Sc", "Sc", "Zn", "Zn", "Sc", "Sc", "Si", "Si", "Si", "Si", "Sc", "Si", "Si", "Sc", "Si", "Si", "Si", "Si", "Si", "Si", "Si", "Si", "Si", "Si", "Si", "Si", "Si", "Si", "Si", "Si", "Si", "Si", "Si", "Si", "Si", "Si", "Si", "Si", "Si", "Si", "Si", "Si", "Si", "Si", "Si", "Si", "Si", "Si", "Si", "Si", "Si", "Si", "Si", "Si", "Si", "Si", "Si", "Si", "Si", "Si", "Si", "Si", "Si", "Si", "Si", "Si", "Si", "Si", "Si", "Si", "Si", "Si", "Si", "Si", "Si", "Si", "Si", "Si", "Si", "Si", "Si", "Si", "Si", "Si", "Sc", "Si", "Sc", "Si", "Sc", "Sc", "Zn", "Sc", "Zn", "Zn", "Zn", "Sc", "Zn", "Zn", "Sc", "Sc", "Sc", "Sc", "Zn", "Zn", "Sc", "Zn", "Sc", "Zn", "Sc", "Zn", "Sc", "Zn", "Sc", "Zn", "Sc", "Zn", "Sc", "Zn", "Sc", "Zn"], "cartesian_positions_angstrom": [[-2.199, 1.946, -16.386], [-0.225, 4.699, -16.354], [-1.197, 7.492, -16.391], [-3.11, 4.709, -16.432], [2.654, 4.676, -16.313], [0.673, 1.948, -16.216], [-4.147, 7.348, -16.116], [-5.99, 4.749, -16.025], [-2.366, 5.972, -14.178], [1.708, 3.498, -14.062], [-1.214, 3.259, -14.013], [0.487, 6.169, -13.926], [-4.05, 3.658, -14.032], [-0.429, 0.376, -13.908], [-3.065, 8.568, -13.761], [-5.33, 6.177, -13.578], [0.62, 4.481, -11.891], [-1.223, 7.397, -11.941], [-2.73, 2.337, -11.824], [-5.158, 8.351, -11.667], [-2.213, 4.951, -11.673], [-3.419, 10.22, -11.683], [-4.936, 4.273, -11.622], [-0.073, 1.994, -11.496], [-1.879, 6.696, -9.654], [0.011, 5.242, -9.643], [1.771, 6.804, -9.636], [-3.974, 5.426, -9.593], [-5.636, 7.048, -9.613], [0.06, 0.185, -9.533], [-1.922, 8.137, -7.76], [-1.959, 2.708, -7.702], [-3.797, 9.585, -7.69], [-3.863, 4.081, -7.687], [-0.007, 4.024, -7.665], [1.972, 2.798, -7.631], [-1.934, 6.804, -5.794], [-5.734, 6.82, -5.759], [-1.934, 1.354, -5.777], [-3.848, 5.43, -5.763], [0.027, 0.035, -5.756], [-0.017, 5.435, -5.779], [-3.846, 4.08, -3.846], [-3.846, 9.519, -3.846], [0.0, 4.08, -3.846], [-1.923, 8.159, -3.846], [1.923, 2.72, -3.846], [-1.923, 2.72, -3.846], [-1.923, 6.8, -1.923], [-5.77, 6.8, -1.923], [-1.923, 1.36, -1.923], [-3.846, 5.44, -1.923], [0.0, 0.0, -1.923], [0.0, 5.44, -1.923], [-3.846, 4.08, 0.0], [-3.846, 9.519, 0.0], [0.0, 4.08, 0.0], [-1.923, 8.159, 0.0], [1.923, 2.72, 0.0], [-1.923, 2.72, 0.0], [-1.923, 6.8, 1.923], [-5.77, 6.8, 1.923], [-1.923, 1.36, 1.923], [-3.846, 5.44, 1.923], [0.0, 0.0, 1.923], [0.0, 5.44, 1.923], [-3.846, 4.08, 3.846], [-3.846, 9.519, 3.846], [0.0, 4.08, 3.846], [-1.923, 8.159, 3.846], [1.923, 2.72, 3.846], [-1.923, 2.72, 3.846], [-1.937, 6.792, 5.763], [-5.771, 6.803, 5.784], [-1.932, 1.343, 5.774], [-3.86, 5.443, 5.739], [-0.001, -0.011, 5.795], [-0.014, 5.423, 5.777], [-3.891, 4.032, 7.6], [-0.007, 3.99, 7.66], [-1.95, 8.126, 7.691], [-5.736, 8.148, 7.732], [-1.973, 2.68, 7.71], [-3.832, 9.541, 7.753], [-3.859, 5.379, 9.482], [-1.921, 6.726, 9.562], [-0.027, 5.31, 9.569], [1.876, 6.774, 9.65], [-5.766, 6.852, 9.707], [-0.009, 0.042, 9.692], [-3.692, 4.192, 11.5], [-1.908, 2.613, 11.68], [-0.075, 4.099, 11.689], [1.892, 2.836, 11.715], [-3.536, 6.906, 11.762], [-4.01, 9.921, 11.805], [-0.399, 6.847, 11.882], [-1.904, 8.966, 12.386], [-0.023, 1.96, 13.788], [1.758, 4.779, 13.871], [-1.087, 4.75, 14.07], [-3.98, 4.782, 14.181], [-4.92, 7.501, 14.217], [-6.87, 4.725, 14.255], [1.02, 7.558, 14.226], [-1.989, 7.432, 14.561], [0.898, 3.35, 16.205], [2.811, 6.176, 16.233], [-1.95, 3.47, 16.485], [-5.851, 6.103, 16.52], [-0.017, 6.106, 16.504], [-3.966, 8.855, 16.571], [-0.965, 8.918, 16.721], [-3.032, 6.032, 16.738], [-0.084, 2.038, 18.724], [-1.06, 4.755, 18.917], [-3.931, 4.742, 19.068], [-4.896, 7.448, 18.886], [1.834, 4.759, 18.736], [0.899, 7.486, 18.899], [-2.004, 7.472, 18.91], [-2.943, 10.192, 18.879], [-5.913, 6.135, 21.218], [0.837, 3.407, 21.1], [-2.046, 3.422, 21.35], [-3.003, 6.214, 21.301], [-3.986, 8.868, 21.199], [2.763, 6.17, 21.106], [-0.135, 6.131, 21.3], [-1.159, 8.812, 21.325]]}}], "notes_on_the_results": {"notes": ["at electron barriers under 0.11 eV the Fermi level is inside r²SCAN's own conduction band, whose electrons may hold the barrier up", "in 2 of its 3 cells the two crystals have mixed, so the interface isn't abrupt: the barrier there is that of the mixed layer found, and not of the contact's own crystal and face, and the interface energy includes the heat of that reaction, as far as this thin cell and short search let it go", "the search could add or remove atoms at the chemical potentials given, as if from a reservoir, and the interface energy includes what that gained; had the two crystals been their only source, with pure elements left over, the same cells would give 0.23 J/m², or less if those elements reacted in turn"]}, "run_times": ["structure search with the learned potential PET-MAD, 3 runs (85 to 135 atoms): 318 to 858 s each on 16 vCPUs (AMD EPYC).", "r²SCAN relaxation in our DFT code, 3 runs (85 to 135 atoms): 54 to 94 s each on 16 vCPUs (AMD EPYC).", "r²SCAN single point in our DFT code (135 atoms): 368 s on 16 vCPUs (AMD EPYC).", "r²SCAN single point in our DFT code, 2 runs (85 to 130 atoms): 57 to 84 s each on 16 vCPUs (AMD EPYC)."]}